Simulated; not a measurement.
{"formula": "Co2Mn3Ti(PO4)6", "space_group": "P1", "property": "effective masses", "method": {"name": "r²SCAN+U without spin–orbit coupling or phonons, as the bare bands' conductivity masses, averaged over each edge's carriers at 300 K", "program": "The DFT code and BoltzTraP2 26.3.1"}, "notes": ["A carrier's mass is the harmonic mean over directions.", "The distance to the next band is the least at one k-point, among the states within 0.1 eV of the edge.", "A density-of-states mass is that of one band with both spins which would hold as many carriers.", "The moments are held in their order, which a real crystal may have lost at 300 K. Another order, even of nearly the same energy, can halve or double a heavy mass.", "Values are capped at 50 mₑ. A heavier mass is only rough, and the interpolation's noise can make it far too light.", "These masses can depend strongly on the U, and with the same U two codes differed by a quarter in one of our tests. Real carriers in such a crystal may hop as small polarons, which are left out.", "Coordinates of k are in the reciprocal axes of the conventional cell.", "The remaining notes are on the crystal's structure and ground state.", "In our tests on oxides, the gap in r²SCAN with a U missed measured ones by 0.5 eV on average, and was about as often too wide as too narrow.", "r²SCAN+U can choose the wrong magnetic order, or give one to a crystal that really has none.", "With a U, an order of the d orbitals can distort a crystal far more than it really does."], "caution": "Some of these results are doubtful; see the notes after them.", "structure": {"cell": {"a": 8.254, "b": 8.44, "c": 8.509, "alpha": 119.69, "beta": 118.85, "gamma": 90}, "sites": [["Co", "1a", 0, 0, 0], ["Co", "1a", 0.4966, 0.4972, 0.9922], ["Mn", "1a", 0.1326, 0.8549, 0.7058], ["Mn", "1a", 0.3575, 0.6428, 0.2844], ["Mn", "1a", 0.8539, 0.1403, 0.2781], ["Ti", "1a", 0.6419, 0.3575, 0.7083], ["P", "1a", 0.044, 0.5341, 0.7747], ["P", "1a", 0.2434, 0.0393, 0.4953], ["P", "1a", 0.4558, 0.2547, 0.2108], ["P", "1a", 0.5415, 0.7559, 0.7969], ["P", "1a", 0.7451, 0.9539, 0.4895], ["P", "1a", 0.9508, 0.4531, 0.2004], ["O", "1a", 0.0428, 0.7317, 0.8062], ["O", "1a", 0.0782, 0.0571, 0.3147], ["O", "1a", 0.1142, 0.4875, 0.1739], ["O", "1a", 0.1859, 0.0073, 0.6233], ["O", "1a", 0.2433, 0.5497, 0.9426], ["O", "1a", 0.2584, 0.0999, 0.0539], ["O", "1a", 0.3028, 0.8791, 0.3692], ["O", "1a", 0.3784, 0.816, 0.8217], ["O", "1a", 0.403, 0.2379, 0.6646], ["O", "1a", 0.4443, 0.4177, 0.1741], ["O", "1a", 0.5154, 0.3315, 0.4427], ["O", "1a", 0.5189, 0.7028, 0.59], ["O", "1a", 0.5619, 0.59, 0.8317], ["O", "1a", 0.5837, 0.7581, 0.3119], ["O", "1a", 0.6134, 0.1817, 0.1769], ["O", "1a", 0.6728, 0.1129, 0.5993], ["O", "1a", 0.7443, 0.919, 0.9822], ["O", "1a", 0.7497, 0.4227, 0.0102], ["O", "1a", 0.8103, 0.9947, 0.3699], ["O", "1a", 0.8886, 0.4899, 0.8101], ["O", "1a", 0.9084, 0.9467, 0.6767], ["O", "1a", 0.9399, 0.2528, 0.1704], ["O", "1a", 0.9746, 0.6068, 0.4066], ["O", "1a", 0.9927, 0.3742, 0.5494]], "relaxed_in": "r²SCAN+U (U = 2.3 eV on Co, 1.7 eV on Mn and 1.4 eV on Ti)", "starting_structure": "a calculated one from the Alexandria database"}, "values": {"electron_mass_mₑ": 1.3, "electron_masses_by_direction_mₑ": {"along [110]": 0.81, "along [1−10]": 0.96, "normal to the ab plane": "over 50"}, "electron_density_of_states_mass_mₑ": 1.5, "effective_density_of_conduction_states_at_300_K_per_cm3": 4.8e+19, "conduction_bottom_at": "zone-boundary point k = (0, 0, 0.5)", "distance_to_the_next_conduction_band_of_its_spin_eV": 0.18, "distance_to_the_conduction_bottom_of_the_other_spin_eV": 0.82, "hole_mass_mₑ": 11, "hole_masses_by_direction_mₑ": {"at 11° from the normal to the ab plane": 5.2, "at 15° from [1−11]": 20, "at 23° from a": 39}, "hole_density_of_states_mass_mₑ": 6.2, "effective_density_of_valence_states_at_300_K_per_cm3": 3.9e+20, "valence_top_at": "zone-boundary point k = (0.5, 0, −0.5)", "distance_to_the_next_valence_band_of_its_spin_eV": 0.63, "distance_to_the_valence_top_of_the_other_spin_eV": 0.05}, "ground_state": {"method": "r²SCAN+U", "program": "dft", "energy_above_hull_meV_per_atom": 34, "magnetic_order": "ferrimagnetic", "kind_of_order_is_decided_in_this_method": false}, "notes_on_the_results": {"notes": ["Electrons, whose edge lies at the zone-boundary point k = (0, 0, 0.5): 0.81 mₑ along [110], 0.96 along [1−10] and 51 normal to the ab plane, with a harmonic mean of 1.31. Their density-of-states mass, that of one band with both spins which would hold as many carriers as all their valleys do, is 1.54 mₑ. At the edge's own wavevector, the next band of its spin lies 0.28 eV higher. Among the states within 0.1 eV of the edge, that vertical distance falls to about 0.18 eV. The other spin's edge lies about 0.82 eV higher.", "The gap of these bands, 0.80 eV, is well under HSE06's, 2.15, but HSE06 can overstate the gaps of such compounds, so either may be the nearer.", "The remaining notes are on the crystal's structure and ground state.", "The crystal's relaxation began in space group R3 with 36 atoms in the primitive cell, and didn't keep that symmetry.", "The magnetic order is undecided, since the lowest states are too close to rank with confidence."], "on_the_method": {"known_error": "We have no test on magnets or on bands as narrow as its holes', whose masses depend strongly on the functional and the U, and whose real carriers often hop as small polarons."}}, "run_times": {"this_property": ["r²SCAN+U single point with band energies, 5 runs (36 atoms, 180 k-points, spin-polarised): from 2.9 min (bands at 63 k-points) to 7.5 min (bands at 320 k-points) on 16 vCPUs, summing to 28 min.", "BoltzTraP2, band interpolation and Boltzmann transport (36 atoms, 4 bands, 582 irreducible k-points): 7 s on 4 vCPUs (AMD EPYC).", "Together these used 7.5 vCPU-hours."]}}